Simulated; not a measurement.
{"formula": "Rb3AcF7", "space_group": "Cm", "property": "band gap", "method": {"name": "HSE06, without phonons or spin–orbit coupling", "program": "dft", "known_error": "We have no test on such magnets, and in our tests on 44 magnetic insulators of 3d metals HSE06 missed the measured gap by 0.7 eV on average."}, "notes": ["The least direct gap is taken within one spin.", "HSE06 with spin–orbit coupling isn't set up here for magnets.", "Spin–orbit coupling, which is left out, may change this gap.", "Coordinates of k are in the reciprocal axes of the conventional cell.", "The remaining notes are on the crystal's structure and ground state.", "r²SCAN can give a metal moments that are too large, or that the real one lacks, and can choose the wrong order."], "caution": "The crystal's structure or ground state is in some doubt; see the notes after the results.", "values": {"band_gap_eV": 0.2, "gap_type": "indirect", "valence_top_at": "zone-boundary point k = (0, 0, 0.5)", "conduction_bottom_at": "zone-boundary point k = (0, 1, 0)", "least_direct_gap_eV": 0.26, "least_direct_gap_at": "zone-boundary point k = (0, 1, 0)", "band_gap_with_spin_orbit_eV": null, "sizes_of_the_largest_moments_within_atomic_spheres_μB": {"F": 0.24}}, "structure": {"cell": {"a": 9.274, "b": 8.854, "c": 7.544, "beta": 125.08}, "sites": [["Rb", "2a", 0, 0, 0], ["Rb", "4b", 0.0034, 0.2677, 0.5198], ["Ac", "2a", 0.4553, 0, 0.9837], ["F", "2a", 0.135, 0, 0.7492], ["F", "2a", 0.3604, 0, 0.2231], ["F", "2a", 0.6427, 0, 0.8549], ["F", "4b", 0.1348, 0.3041, 0.2439], ["F", "4b", 0.3674, 0.2268, 0.7679]], "relaxed_in": "r²SCAN", "starting_structure": "a calculated one from the Alexandria database"}, "ground_state": {"method": "r²SCAN", "program": "dft", "energy_above_hull_meV_per_atom": 108, "band_gap_eV": 0.0, "band_gap_with_spin_orbit_eV": 0.0, "magnetic_order": "ferromagnetic", "kind_of_order_is_decided_in_this_method": false}, "notes_on_the_results": {"notes": ["Both edges belong to the minority spin.", "The remaining notes are on the crystal's structure and ground state.", "The magnetic order is undecided, since the lowest states are too close to rank with confidence.", "The ground state's Fermi level lies less than 0.1 eV below a gap of about 6.6 eV, with 1 hole between them for every 11 atoms. The crystal's carriers and moments are those of holes in its anions' p bands. A functional without exact exchange spreads such holes too far, and so can a hybrid on the same symmetric structure. A real crystal would probably trap them, on single anions or in bonds between two, and not be a magnetic metal.", "Spin–orbit coupling takes the ground state's density of states at the Fermi level from 1.14 to 0.72 per eV per atom. So large a change may come from a sharp peak, and is then unreliable."]}, "run_times": {"this_property": ["HSE06 single point with band energies, 2 runs (11 atoms, 60 k-points, spin-polarised): 2.1 min (bands at 5 k-points) and 2.2 min (bands at 9 k-points) on 32 vCPUs (Intel Xeon)."]}}